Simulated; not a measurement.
{"material": "amorphous Nb₀.₈Mg₀.₂O₁.₆N₀.₄ on GaN", "family": "amorphous insulators on GaN and silicon carbide", "design": {"channel": "GaN", "host": "Nb", "guest": "Mg", "share": 0.2, "nitrogen": 0.2}, "what": "one periodic stack of amorphous Nb₀.₈Mg₀.₂O₁.₆N₀.₄ and GaN(0001), with two interfaces", "formula": "Ga120Mg7Nb28H18N136O62", "method": "Quenched from the melt with the learned potential PET-MAD, and partly relaxed in r²SCAN with the channel's inner planes held. The barriers use this stack's line-up, HSE06 edges for the channel, and dielectric-dependent PBE0 edges for the vibrating glass. The channel is two mirrored halves, whose backs are capped with hydrogen and face each other across a gap.", "check_against_measurements": {"summary": "Barriers for holes were compared with 18 photoemission values from three groups, mostly of simple oxides on GaN. A change of insulator within one group's values was 0.63 eV off, against 1.03 eV for predicting no change, but among the metal oxides alone it was hardly better than predicting no change. Barriers for electrons failed the same check (1.6 eV off, no better than no change), and oxynitrides, the interface's own dipole and the other properties are unchecked.", "properties": {"barrier for holes": {"bar": "missed, with an error in a change of 0.63 eV, where 0.5 was allowed and predicting no change gives 1.03", "least_change_taken_as_resolved": "0.65 eV"}}, "failed": {"barrier for electrons": "an error in a change of 1.63 eV, against a bar of 0.50 and 1.60 for predicting no change"}}, "known_limit": "Against 12 measured cases on GaN and SiC, ten of this method's conduction edges were within about 0.8 eV, as often high as low. MgO's was about 3 eV too low, and that of an oxide of Al and Ti 1.5 eV too high. So a change in the barrier for electrons between insulators was no better than predicting none.", "caveats": ["By our own rule, a cell is partly crystallised if its cations' strongest Bragg peak is over half a perfect crystal's. Glassy ones have 0.15 to 0.4 of it, and some lie between.", "The hybrid's gaps of these glasses can miss those of real films by about 2 eV either way. Silica's is 9.9 eV against a measured 8.9 (Afanas'ev and Stesmans, 2000), and MgO's barriers on GaN are 2.3 eV for holes and 0.1 for electrons, against a measured 1.2 and 2.8 (Supardan and colleagues, 2019)."], "quench_ps": 13.8, "partly_crystallised": false, "strongest_bragg_peak_of_the_cations": 0.377, "barriers_ev": {"electrons": 0.673, "holes": 0.187}, "r2scan_gap_at_one_k_point_ev": 1.693, "largest_force_left_ev_angstrom": 0.342, "structure_from_learned_potential": {"lattice_angstrom": [[9.567, 5.524, 0.0], [-9.567, 5.524, 0.0], [0.0, 0.0, 46.712]], "sites_fractional": [["Ga", 0.9945, 0.4909, 0.6021], ["Ga", 0.1624, 0.8253, 0.6012], ["Ga", 0.9964, 0.9988, 0.6], ["Ga", 0.1633, 0.3309, 0.6023], ["Ga", 0.3294, 0.6608, 0.6006], ["Ga", 0.3293, 0.1642, 0.5935], ["Ga", 0.4977, 0.5011, 0.6009], ["Ga", 0.6645, 0.8338, 0.6011], ["Ga", 0.4961, 0.9943, 0.6014], ["Ga", 0.6656, 0.3335, 0.6008], ["Ga", 0.8335, 0.6687, 0.6014], ["Ga", 0.8318, 0.1657, 0.6012], ["N", 0.1607, 0.6585, 0.5872], ["N", 0.3298, 0.996, 0.5876], ["N", 0.1631, 0.1633, 0.5864], ["N", 0.3317, 0.4959, 0.5865], ["N", 0.4963, 0.8299, 0.5867], ["N", 0.498, 0.3328, 0.5875], ["N", 0.6659, 0.667, 0.5871], ["N", 0.8305, 0.9993, 0.5866], ["N", 0.66, 0.1648, 0.5873], ["N", 0.8323, 0.5005, 0.5876], ["N", 0.0007, 0.8324, 0.5872], ["N", 0.9958, 0.3289, 0.5864], ["Ga", 0.1656, 0.6646, 0.5455], ["Ga", 0.3332, 0.9975, 0.5446], ["Ga", 0.1642, 0.1668, 0.5443], ["Ga", 0.3329, 0.4994, 0.5453], ["Ga", 0.4997, 0.8324, 0.5452], ["Ga", 0.5018, 0.3354, 0.5445], ["Ga", 0.6669, 0.6673, 0.5454], ["Ga", 0.8324, 0.0001, 0.5451], ["Ga", 0.6661, 0.1663, 0.5455], ["Ga", 0.8343, 0.5007, 0.5456], ["Ga", 0.0001, 0.8329, 0.5453], ["Ga", 0.9994, 0.3329, 0.5453], ["N", 0.0, 0.5, 0.5313], ["N", 0.1667, 0.8333, 0.5313], ["N", 0.0, 0.0, 0.5313], ["N", 0.1667, 0.3333, 0.5313], ["N", 0.3333, 0.6667, 0.5313], ["N", 0.3333, 0.1667, 0.5313], ["N", 0.5, 0.5, 0.5313], ["N", 0.6667, 0.8333, 0.5313], ["N", 0.5, 0.0, 0.5313], ["N", 0.6667, 0.3333, 0.5313], ["N", 0.8333, 0.6667, 0.5313], ["N", 0.8333, 0.1667, 0.5313], ["Ga", 0.0, 0.5, 0.4894], ["Ga", 0.1667, 0.8333, 0.4894], ["Ga", 0.0, 0.0, 0.4894], ["Ga", 0.1667, 0.3333, 0.4894], ["Ga", 0.3333, 0.6667, 0.4894], ["Ga", 0.3333, 0.1667, 0.4894], ["Ga", 0.5, 0.5, 0.4894], ["Ga", 0.6667, 0.8333, 0.4894], ["Ga", 0.5, 0.0, 0.4894], ["Ga", 0.6667, 0.3333, 0.4894], ["Ga", 0.8333, 0.6667, 0.4894], ["Ga", 0.8333, 0.1667, 0.4894], ["N", 0.1667, 0.6667, 0.4757], ["N", 0.3333, 1.0, 0.4757], ["N", 0.1667, 0.1667, 0.4757], ["N", 0.3333, 0.5, 0.4757], ["N", 0.5, 0.8333, 0.4757], ["N", 0.5, 0.3333, 0.4757], ["N", 0.6667, 0.6667, 0.4757], ["N", 0.8333, 1.0, 0.4757], ["N", 0.6667, 0.1667, 0.4757], ["N", 0.8333, 0.5, 0.4757], ["N", 0.0, 0.8333, 0.4757], ["N", 1.0, 0.3333, 0.4757], ["Ga", 0.1667, 0.6667, 0.4339], ["Ga", 0.3333, 1.0, 0.4339], ["Ga", 0.1667, 0.1667, 0.4339], ["Ga", 0.3333, 0.5, 0.4339], ["Ga", 0.5, 0.8333, 0.4339], ["Ga", 0.5, 0.3333, 0.4339], ["Ga", 0.6667, 0.6667, 0.4339], ["Ga", 0.8333, 1.0, 0.4339], ["Ga", 0.6667, 0.1667, 0.4339], ["Ga", 0.8333, 0.5, 0.4339], ["Ga", 0.0, 0.8333, 0.4339], ["Ga", 1.0, 0.3333, 0.4339], ["N", 0.0, 0.5, 0.4201], ["N", 0.1667, 0.8333, 0.4201], ["N", 0.0, 0.0, 0.4201], ["N", 0.1667, 0.3333, 0.4201], ["N", 0.3333, 0.6667, 0.4201], ["N", 0.3333, 0.1667, 0.4201], ["N", 0.5, 0.5, 0.4201], ["N", 0.6667, 0.8333, 0.4201], ["N", 0.5, 0.0, 0.4201], ["N", 0.6667, 0.3333, 0.4201], ["N", 0.8333, 0.6667, 0.4201], ["N", 0.8333, 0.1667, 0.4201], ["Ga", 0.0, 0.5, 0.3783], ["Ga", 0.1667, 0.8333, 0.3783], ["Ga", 0.0, 0.0, 0.3783], ["Ga", 0.1667, 0.3333, 0.3783], ["Ga", 0.3333, 0.6667, 0.3783], ["Ga", 0.3333, 0.1667, 0.3783], ["Ga", 0.5, 0.5, 0.3783], ["Ga", 0.6667, 0.8333, 0.3783], ["Ga", 0.5, 0.0, 0.3783], ["Ga", 0.6667, 0.3333, 0.3783], ["Ga", 0.8333, 0.6667, 0.3783], ["Ga", 0.8333, 0.1667, 0.3783], ["N", 0.1667, 0.6667, 0.3645], ["N", 0.3333, 1.0, 0.3645], ["N", 0.1667, 0.1667, 0.3645], ["N", 0.3333, 0.5, 0.3645], ["N", 0.5, 0.8333, 0.3645], ["N", 0.5, 0.3333, 0.3645], ["N", 0.6667, 0.6667, 0.3645], ["N", 0.8333, 1.0, 0.3645], ["N", 0.6667, 0.1667, 0.3645], ["N", 0.8333, 0.5, 0.3645], ["N", 0.0, 0.8333, 0.3645], ["N", 1.0, 0.3333, 0.3645], ["H", 0.3333, 1.0, 0.3427], ["H", 0.1667, 0.1667, 0.3427], ["H", 0.3333, 0.5, 0.3427], ["H", 0.5, 0.8333, 0.3427], ["H", 0.6667, 0.6667, 0.3427], ["H", 0.6667, 0.1667, 0.3427], ["H", 0.8333, 0.5, 0.3427], ["H", 0.0, 0.8333, 0.3427], ["H", 1.0, 0.3333, 0.3427], ["Ga", 0.992, 0.5005, 0.9984], ["Ga", 0.1638, 0.8473, 0.997], ["Ga", 0.9967, 0.0043, 0.0016], ["Ga", 0.1643, 0.3349, 0.9985], ["Ga", 0.3296, 0.6692, 0.0063], ["Ga", 0.3338, 0.1711, 0.0012], ["Ga", 0.501, 0.5046, 0.9994], ["Ga", 0.6661, 0.8339, 1.0], ["Ga", 0.4983, 0.0045, 0.0006], ["Ga", 0.663, 0.3336, 0.0001], ["Ga", 0.8294, 0.6662, 0.001], ["Ga", 0.8278, 0.1677, 0.9994], ["N", 0.1622, 0.6733, 0.0108], ["N", 0.3308, 0.003, 0.0142], ["N", 0.1659, 0.1712, 0.014], ["N", 0.3312, 0.5023, 0.0135], ["N", 0.4988, 0.8356, 0.0133], ["N", 0.4999, 0.3387, 0.0141], ["N", 0.6638, 0.668, 0.0143], ["N", 0.8283, 0.0025, 0.0137], ["N", 0.6643, 0.1686, 0.0146], ["N", 0.8294, 0.5003, 0.0144], ["N", 0.9959, 0.8346, 0.0134], ["N", 0.9983, 0.3357, 0.0119], ["Ga", 0.1639, 0.6677, 0.0553], ["Ga", 0.3328, 0.0003, 0.0556], ["Ga", 0.167, 0.1675, 0.0557], ["Ga", 0.3333, 0.4985, 0.056], ["Ga", 0.5018, 0.8352, 0.0562], ["Ga", 0.5007, 0.3341, 0.0556], ["Ga", 0.6663, 0.6664, 0.0558], ["Ga", 0.8327, 0.0006, 0.0556], ["Ga", 0.6668, 0.1675, 0.0558], ["Ga", 0.8323, 0.4996, 0.0557], ["Ga", 0.9997, 0.8333, 0.0554], ["Ga", 0.9998, 0.3334, 0.0547], ["N", 0.0, 0.5, 0.0693], ["N", 0.1667, 0.8333, 0.0693], ["N", 0.0, 0.0, 0.0693], ["N", 0.1667, 0.3333, 0.0693], ["N", 0.3333, 0.6667, 0.0693], ["N", 0.3333, 0.1667, 0.0693], ["N", 0.5, 0.5, 0.0693], ["N", 0.6667, 0.8333, 0.0693], ["N", 0.5, 0.0, 0.0693], ["N", 0.6667, 0.3333, 0.0693], ["N", 0.8333, 0.6667, 0.0693], ["N", 0.8333, 0.1667, 0.0693], ["Ga", 0.0, 0.5, 0.1112], ["Ga", 0.1667, 0.8333, 0.1112], ["Ga", 0.0, 0.0, 0.1112], ["Ga", 0.1667, 0.3333, 0.1112], ["Ga", 0.3333, 0.6667, 0.1112], ["Ga", 0.3333, 0.1667, 0.1112], ["Ga", 0.5, 0.5, 0.1112], ["Ga", 0.6667, 0.8333, 0.1112], ["Ga", 0.5, 0.0, 0.1112], ["Ga", 0.6667, 0.3333, 0.1112], ["Ga", 0.8333, 0.6667, 0.1112], ["Ga", 0.8333, 0.1667, 0.1112], ["N", 0.1667, 0.6667, 0.1249], ["N", 0.3333, 1.0, 0.1249], ["N", 0.1667, 0.1667, 0.1249], ["N", 0.3333, 0.5, 0.1249], ["N", 0.5, 0.8333, 0.1249], ["N", 0.5, 0.3333, 0.1249], ["N", 0.6667, 0.6667, 0.1249], ["N", 0.8333, 1.0, 0.1249], ["N", 0.6667, 0.1667, 0.1249], ["N", 0.8333, 0.5, 0.1249], ["N", 0.0, 0.8333, 0.1249], ["N", 1.0, 0.3333, 0.1249], ["Ga", 0.1667, 0.6667, 0.1668], ["Ga", 0.3333, 1.0, 0.1668], ["Ga", 0.1667, 0.1667, 0.1668], ["Ga", 0.3333, 0.5, 0.1668], ["Ga", 0.5, 0.8333, 0.1668], ["Ga", 0.5, 0.3333, 0.1668], ["Ga", 0.6667, 0.6667, 0.1668], ["Ga", 0.8333, 1.0, 0.1668], ["Ga", 0.6667, 0.1667, 0.1668], ["Ga", 0.8333, 0.5, 0.1668], ["Ga", 0.0, 0.8333, 0.1668], ["Ga", 1.0, 0.3333, 0.1668], ["N", 0.0, 0.5, 0.1805], ["N", 0.1667, 0.8333, 0.1805], ["N", 0.0, 0.0, 0.1805], ["N", 0.1667, 0.3333, 0.1805], ["N", 0.3333, 0.6667, 0.1805], ["N", 0.3333, 0.1667, 0.1805], ["N", 0.5, 0.5, 0.1805], ["N", 0.6667, 0.8333, 0.1805], ["N", 0.5, 0.0, 0.1805], ["N", 0.6667, 0.3333, 0.1805], ["N", 0.8333, 0.6667, 0.1805], ["N", 0.8333, 0.1667, 0.1805], ["Ga", 0.0, 0.5, 0.2224], ["Ga", 0.1667, 0.8333, 0.2224], ["Ga", 0.0, 0.0, 0.2224], ["Ga", 0.1667, 0.3333, 0.2224], ["Ga", 0.3333, 0.6667, 0.2224], ["Ga", 0.3333, 0.1667, 0.2224], ["Ga", 0.5, 0.5, 0.2224], ["Ga", 0.6667, 0.8333, 0.2224], ["Ga", 0.5, 0.0, 0.2224], ["Ga", 0.6667, 0.3333, 0.2224], ["Ga", 0.8333, 0.6667, 0.2224], ["Ga", 0.8333, 0.1667, 0.2224], ["N", 0.1667, 0.6667, 0.2361], ["N", 0.3333, 1.0, 0.2361], ["N", 0.1667, 0.1667, 0.2361], ["N", 0.3333, 0.5, 0.2361], ["N", 0.5, 0.8333, 0.2361], ["N", 0.5, 0.3333, 0.2361], ["N", 0.6667, 0.6667, 0.2361], ["N", 0.8333, 1.0, 0.2361], ["N", 0.6667, 0.1667, 0.2361], ["N", 0.8333, 0.5, 0.2361], ["N", 0.0, 0.8333, 0.2361], ["N", 1.0, 0.3333, 0.2361], ["H", 0.3333, 1.0, 0.2579], ["H", 0.1667, 0.1667, 0.2579], ["H", 0.3333, 0.5, 0.2579], ["H", 0.5, 0.8333, 0.2579], ["H", 0.6667, 0.6667, 0.2579], ["H", 0.6667, 0.1667, 0.2579], ["H", 0.8333, 0.5, 0.2579], ["H", 0.0, 0.8333, 0.2579], ["H", 1.0, 0.3333, 0.2579], ["O", 0.2974, 0.9099, 0.6956], ["N", 0.3284, 0.6421, 0.6408], ["O", 0.3713, 0.4456, 0.7422], ["O", 0.1556, 0.6145, 0.6874], ["O", 0.4025, 0.3755, 0.9027], ["N", 0.5777, 0.53, 0.7939], ["Nb", 0.6462, 0.0092, 0.6626], ["Nb", 0.6538, 0.1532, 0.9367], ["N", 0.7886, 0.9899, 0.692], ["Nb", 0.1931, 0.9203, 0.7302], ["O", 0.4556, 0.6457, 0.8433], ["N", 0.1742, 0.9085, 0.9576], ["Nb", 0.3386, 0.9514, 0.9339], ["O", 0.5802, 0.1543, 0.7387], ["N", 0.4939, 0.0134, 0.9606], ["N", 0.7791, 0.1468, 0.6401], ["O", 0.1313, 0.6636, 0.8605], ["Nb", 0.7151, 0.7141, 0.9337], ["O", 0.6308, 0.8454, 0.799], ["Nb", 0.4008, 0.3041, 0.8072], ["O", 0.4781, 0.799, 0.6839], ["O", 0.5601, 0.8773, 0.7419], ["O", 0.7143, 0.9684, 0.8525], ["Mg", 0.5587, 0.5284, 0.882], ["O", 0.8048, 0.6448, 0.9613], ["Nb", 0.5657, 0.4657, 0.7436], ["O", 0.4153, 0.8326, 0.8715], ["O", 0.6704, 0.808, 0.961], ["O", 0.5203, 0.374, 0.7071], ["N", 0.8577, 0.0124, 0.7464], ["Mg", 0.4749, 0.1572, 0.7066], ["N", 0.9232, 0.0297, 0.8054], ["O", 0.4569, 0.1166, 0.9121], ["O", 0.196, 0.3562, 0.9591], ["O", 0.7896, 0.1584, 0.9603], ["O", 0.8809, 0.8498, 0.9169], ["N", 0.6983, 0.685, 0.7409], ["O", 0.5192, 0.5142, 0.6409], ["O", 0.6632, 0.8448, 0.641], ["O", 0.0408, 0.9192, 0.756], ["Nb", 0.972, 0.4109, 0.7973], ["Mg", 0.0105, 0.5272, 0.72], ["O", 0.1528, 0.3149, 0.6395], ["O", 0.3835, 0.2593, 0.8453], ["O", 0.6423, 0.0083, 0.9094], ["Nb", 0.0715, 0.9736, 0.9316], ["O", 0.8616, 0.71, 0.7948], ["Mg", 0.2851, 0.6796, 0.8393], ["O", 0.0952, 0.1855, 0.699], ["N", 0.3221, 0.4226, 0.8016], ["O", 0.9652, 0.4432, 0.6415], ["O", 0.4741, 0.9571, 0.6408], ["O", 0.8663, 0.2382, 0.8181], ["Nb", 0.8145, 0.4829, 0.9342], ["Nb", 0.7056, 0.8643, 0.7282], ["O", 0.2811, 0.1125, 0.7204], ["Nb", 0.2826, 0.7758, 0.668], ["Nb", 0.2534, 0.4774, 0.7693], ["O", 0.8355, 0.2999, 0.7652], ["Nb", 0.8552, 0.8595, 0.6661], ["O", 0.329, 0.4813, 0.6865], ["O", 0.6131, 0.0685, 0.7909], ["O", 0.0004, 0.0215, 0.9628], ["N", 0.8079, 0.4824, 0.6882], ["O", 0.2278, 0.1456, 0.7928], ["O", 0.4912, 0.5042, 0.9592], ["Mg", 0.3391, 0.177, 0.8864], ["O", 0.4815, 0.2917, 0.7658], ["Nb", 0.4425, 0.8817, 0.7773], ["O", 0.6617, 0.6795, 0.6834], ["Nb", 0.0492, 0.0778, 0.7749], ["O", 0.1825, 0.1512, 0.9164], ["N", 0.3846, 0.6678, 0.7752], ["O", 0.1794, 0.8033, 0.6398], ["O", 0.7633, 0.3215, 0.9125], ["O", 0.1496, 0.5013, 0.8116], ["Nb", 0.8097, 0.3367, 0.6678], ["O", 0.0854, 0.4898, 0.7585], ["O", 0.0261, 0.7064, 0.733], ["O", 0.9514, 0.4984, 0.9604], ["O", 0.9763, 0.9797, 0.6389], ["O", 0.6753, 0.3669, 0.6407], ["Nb", 0.1391, 0.7323, 0.8956], ["N", 0.3119, 0.9144, 0.7566], ["Nb", 0.5823, 0.8676, 0.8823], ["Nb", 0.6968, 0.536, 0.6647], ["O", 0.9589, 0.6179, 0.9099], ["O", 0.2879, 0.7656, 0.9224], ["O", 0.6175, 0.3268, 0.8102], ["O", 0.6638, 0.3233, 0.9603], ["O", 0.9638, 0.8654, 0.6942], ["Nb", 0.6493, 0.2477, 0.771], ["O", 0.5921, 0.7129, 0.9004], ["O", 0.686, 0.5414, 0.9152], ["O", 0.0871, 0.2464, 0.7551], ["O", 0.3601, 0.8342, 0.8117], ["N", 0.1822, 0.9215, 0.8986], ["Nb", 0.9413, 0.159, 0.7154], ["O", 0.6334, 0.1612, 0.6829], ["N", 0.8281, 0.6808, 0.6424], ["O", 0.9361, 0.3224, 0.699], ["N", 0.7497, 0.483, 0.7561], ["Mg", 0.298, 0.3052, 0.7089], ["Nb", 0.5032, 0.6472, 0.8055], ["Nb", 0.7319, 0.5322, 0.8153], ["O", 0.9021, 0.5119, 0.8131], ["Nb", 0.4591, 0.6302, 0.6657], ["O", 0.3541, 0.2063, 0.962], ["Nb", 0.7644, 0.0357, 0.8146], ["Nb", 0.3394, 0.3408, 0.9411], ["O", 0.6893, 0.5665, 0.8503], ["Nb", 0.8643, 0.6825, 0.7551], ["Mg", 0.146, 0.4483, 0.6635]]}, "structure_after_r2scan": {"lattice_angstrom": [[9.567, 5.524, 0.0], [-9.567, 5.524, 0.0], [0.0, 0.0, 46.712]], "sites_fractional": [["Ga", 0.9982, 0.4942, 0.6012], ["Ga", 0.1652, 0.8272, 0.6006], ["Ga", 0.9997, 0.9998, 0.6007], ["Ga", 0.1651, 0.3315, 0.603], ["Ga", 0.3328, 0.6619, 0.6008], ["Ga", 0.3317, 0.1658, 0.594], ["Ga", 0.4985, 0.5025, 0.6017], ["Ga", 0.6676, 0.8357, 0.6017], ["Ga", 0.4995, 0.9968, 0.6021], ["Ga", 0.6677, 0.3356, 0.6011], ["Ga", 0.8343, 0.6688, 0.6022], ["Ga", 0.8336, 0.1671, 0.6025], ["N", 0.1647, 0.6609, 0.5869], ["N", 0.3333, 0.9981, 0.5875], ["N", 0.1649, 0.1641, 0.5866], ["N", 0.3329, 0.496, 0.5866], ["N", 0.5004, 0.8327, 0.5871], ["N", 0.5001, 0.3348, 0.5877], ["N", 0.6671, 0.6683, 0.5875], ["N", 0.8336, 0.0012, 0.5873], ["N", 0.6631, 0.1668, 0.5879], ["N", 0.834, 0.502, 0.5876], ["N", 0.0017, 0.8327, 0.5874], ["N", 0.9974, 0.3294, 0.5868], ["Ga", 0.1662, 0.6648, 0.5453], ["Ga", 0.3337, 0.998, 0.5448], ["Ga", 0.1644, 0.1669, 0.5446], ["Ga", 0.333, 0.4993, 0.5455], ["Ga", 0.5004, 0.8329, 0.5455], ["Ga", 0.5019, 0.3357, 0.5448], ["Ga", 0.667, 0.6676, 0.5458], ["Ga", 0.8328, 0.0005, 0.5456], ["Ga", 0.6666, 0.1665, 0.5459], ["Ga", 0.8344, 0.5011, 0.5457], ["Ga", 0.9998, 0.8328, 0.5456], ["Ga", 0.9995, 0.3325, 0.5456], ["N", 0.0, 0.5, 0.5313], ["N", 0.1667, 0.8333, 0.5313], ["N", 0.0, 0.0, 0.5313], ["N", 0.1667, 0.3333, 0.5313], ["N", 0.3333, 0.6667, 0.5313], ["N", 0.3333, 0.1667, 0.5313], ["N", 0.5, 0.5, 0.5313], ["N", 0.6667, 0.8333, 0.5313], ["N", 0.5, 0.0, 0.5313], ["N", 0.6667, 0.3333, 0.5313], ["N", 0.8333, 0.6667, 0.5313], ["N", 0.8333, 0.1667, 0.5313], ["Ga", 0.0, 0.5, 0.4894], ["Ga", 0.1667, 0.8333, 0.4894], ["Ga", 0.0, 0.0, 0.4894], ["Ga", 0.1667, 0.3333, 0.4894], ["Ga", 0.3333, 0.6667, 0.4894], ["Ga", 0.3333, 0.1667, 0.4894], ["Ga", 0.5, 0.5, 0.4894], ["Ga", 0.6667, 0.8333, 0.4894], ["Ga", 0.5, 0.0, 0.4894], ["Ga", 0.6667, 0.3333, 0.4894], ["Ga", 0.8333, 0.6667, 0.4894], ["Ga", 0.8333, 0.1667, 0.4894], ["N", 0.1667, 0.6667, 0.4757], ["N", 0.3333, 1.0, 0.4757], ["N", 0.1667, 0.1667, 0.4757], ["N", 0.3333, 0.5, 0.4757], ["N", 0.5, 0.8333, 0.4757], ["N", 0.5, 0.3333, 0.4757], ["N", 0.6667, 0.6667, 0.4757], ["N", 0.8333, 1.0, 0.4757], ["N", 0.6667, 0.1667, 0.4757], ["N", 0.8333, 0.5, 0.4757], ["N", 0.0, 0.8333, 0.4757], ["N", 1.0, 0.3333, 0.4757], ["Ga", 0.1667, 0.6667, 0.4339], ["Ga", 0.3333, 1.0, 0.4339], ["Ga", 0.1667, 0.1667, 0.4339], ["Ga", 0.3333, 0.5, 0.4339], ["Ga", 0.5, 0.8333, 0.4339], ["Ga", 0.5, 0.3333, 0.4339], ["Ga", 0.6667, 0.6667, 0.4339], ["Ga", 0.8333, 1.0, 0.4339], ["Ga", 0.6667, 0.1667, 0.4339], ["Ga", 0.8333, 0.5, 0.4339], ["Ga", 0.0, 0.8333, 0.4339], ["Ga", 1.0, 0.3333, 0.4339], ["N", 0.0, 0.5, 0.4201], ["N", 0.1667, 0.8333, 0.4201], ["N", 0.0, 0.0, 0.4201], ["N", 0.1667, 0.3333, 0.4201], ["N", 0.3333, 0.6667, 0.4201], ["N", 0.3333, 0.1667, 0.4201], ["N", 0.5, 0.5, 0.4201], ["N", 0.6667, 0.8333, 0.4201], ["N", 0.5, 0.0, 0.4201], ["N", 0.6667, 0.3333, 0.4201], ["N", 0.8333, 0.6667, 0.4201], ["N", 0.8333, 0.1667, 0.4201], ["Ga", 0.0, 0.5, 0.3783], ["Ga", 0.1667, 0.8333, 0.3783], ["Ga", 0.0, 0.0, 0.3783], ["Ga", 0.1667, 0.3333, 0.3783], ["Ga", 0.3333, 0.6667, 0.3783], ["Ga", 0.3333, 0.1667, 0.3783], ["Ga", 0.5, 0.5, 0.3783], ["Ga", 0.6667, 0.8333, 0.3783], ["Ga", 0.5, 0.0, 0.3783], ["Ga", 0.6667, 0.3333, 0.3783], ["Ga", 0.8333, 0.6667, 0.3783], ["Ga", 0.8333, 0.1667, 0.3783], ["N", 0.1667, 0.6667, 0.3645], ["N", 0.3333, 1.0, 0.3645], ["N", 0.1667, 0.1667, 0.3645], ["N", 0.3333, 0.5, 0.3645], ["N", 0.5, 0.8333, 0.3645], ["N", 0.5, 0.3333, 0.3645], ["N", 0.6667, 0.6667, 0.3645], ["N", 0.8333, 1.0, 0.3645], ["N", 0.6667, 0.1667, 0.3645], ["N", 0.8333, 0.5, 0.3645], ["N", 0.0, 0.8333, 0.3645], ["N", 1.0, 0.3333, 0.3645], ["H", 0.3333, 1.0, 0.3427], ["H", 0.1667, 0.1667, 0.3427], ["H", 0.3333, 0.5, 0.3427], ["H", 0.5, 0.8333, 0.3427], ["H", 0.6667, 0.6667, 0.3427], ["H", 0.6667, 0.1667, 0.3427], ["H", 0.8333, 0.5, 0.3427], ["H", 0.0, 0.8333, 0.3427], ["H", 1.0, 0.3333, 0.3427], ["Ga", 0.9951, 0.4991, 0.9982], ["Ga", 0.168, 0.8471, 0.9967], ["Ga", 0.0002, 0.003, 0.001], ["Ga", 0.1683, 0.3339, 0.9976], ["Ga", 0.333, 0.6683, 0.0059], ["Ga", 0.3371, 0.1708, 0.0007], ["Ga", 0.5045, 0.5034, 0.9989], ["Ga", 0.67, 0.8322, 0.9998], ["Ga", 0.5009, 0.0028, 0.9995], ["Ga", 0.666, 0.3315, 0.999], ["Ga", 0.8328, 0.6636, 0.0008], ["Ga", 0.8297, 0.1653, 0.9985], ["N", 0.1653, 0.6721, 0.0111], ["N", 0.3349, 0.0031, 0.0139], ["N", 0.1691, 0.1705, 0.0137], ["N", 0.3345, 0.5014, 0.0132], ["N", 0.5026, 0.8344, 0.0132], ["N", 0.5038, 0.3381, 0.0138], ["N", 0.6673, 0.6662, 0.0143], ["N", 0.8321, 0.0016, 0.0135], ["N", 0.6667, 0.1669, 0.0141], ["N", 0.832, 0.4977, 0.0143], ["N", 0.9991, 0.8335, 0.0133], ["N", 0.0011, 0.3336, 0.0115], ["Ga", 0.1642, 0.6677, 0.0551], ["Ga", 0.3334, 0.0005, 0.0553], ["Ga", 0.1674, 0.1675, 0.0553], ["Ga", 0.3336, 0.4982, 0.0557], ["Ga", 0.5022, 0.8354, 0.0559], ["Ga", 0.5013, 0.3342, 0.0553], ["Ga", 0.6667, 0.6662, 0.0556], ["Ga", 0.8332, 0.0008, 0.0553], ["Ga", 0.667, 0.1673, 0.0553], ["Ga", 0.8323, 0.4991, 0.0554], ["Ga", 1.0, 0.8332, 0.0551], ["Ga", 0.0, 0.3329, 0.0543], ["N", 0.0, 0.5, 0.0693], ["N", 0.1667, 0.8333, 0.0693], ["N", 0.0, 0.0, 0.0693], ["N", 0.1667, 0.3333, 0.0693], ["N", 0.3333, 0.6667, 0.0693], ["N", 0.3333, 0.1667, 0.0693], ["N", 0.5, 0.5, 0.0693], ["N", 0.6667, 0.8333, 0.0693], ["N", 0.5, 0.0, 0.0693], ["N", 0.6667, 0.3333, 0.0693], ["N", 0.8333, 0.6667, 0.0693], ["N", 0.8333, 0.1667, 0.0693], ["Ga", 0.0, 0.5, 0.1112], ["Ga", 0.1667, 0.8333, 0.1112], ["Ga", 0.0, 0.0, 0.1112], ["Ga", 0.1667, 0.3333, 0.1112], ["Ga", 0.3333, 0.6667, 0.1112], ["Ga", 0.3333, 0.1667, 0.1112], ["Ga", 0.5, 0.5, 0.1112], ["Ga", 0.6667, 0.8333, 0.1112], ["Ga", 0.5, 0.0, 0.1112], ["Ga", 0.6667, 0.3333, 0.1112], ["Ga", 0.8333, 0.6667, 0.1112], ["Ga", 0.8333, 0.1667, 0.1112], ["N", 0.1667, 0.6667, 0.1249], ["N", 0.3333, 1.0, 0.1249], ["N", 0.1667, 0.1667, 0.1249], ["N", 0.3333, 0.5, 0.1249], ["N", 0.5, 0.8333, 0.1249], ["N", 0.5, 0.3333, 0.1249], ["N", 0.6667, 0.6667, 0.1249], ["N", 0.8333, 1.0, 0.1249], ["N", 0.6667, 0.1667, 0.1249], ["N", 0.8333, 0.5, 0.1249], ["N", 0.0, 0.8333, 0.1249], ["N", 1.0, 0.3333, 0.1249], ["Ga", 0.1667, 0.6667, 0.1668], ["Ga", 0.3333, 1.0, 0.1668], ["Ga", 0.1667, 0.1667, 0.1668], ["Ga", 0.3333, 0.5, 0.1668], ["Ga", 0.5, 0.8333, 0.1668], ["Ga", 0.5, 0.3333, 0.1668], ["Ga", 0.6667, 0.6667, 0.1668], ["Ga", 0.8333, 1.0, 0.1668], ["Ga", 0.6667, 0.1667, 0.1668], ["Ga", 0.8333, 0.5, 0.1668], ["Ga", 0.0, 0.8333, 0.1668], ["Ga", 1.0, 0.3333, 0.1668], ["N", 0.0, 0.5, 0.1805], ["N", 0.1667, 0.8333, 0.1805], ["N", 0.0, 0.0, 0.1805], ["N", 0.1667, 0.3333, 0.1805], ["N", 0.3333, 0.6667, 0.1805], ["N", 0.3333, 0.1667, 0.1805], ["N", 0.5, 0.5, 0.1805], ["N", 0.6667, 0.8333, 0.1805], ["N", 0.5, 0.0, 0.1805], ["N", 0.6667, 0.3333, 0.1805], ["N", 0.8333, 0.6667, 0.1805], ["N", 0.8333, 0.1667, 0.1805], ["Ga", 0.0, 0.5, 0.2224], ["Ga", 0.1667, 0.8333, 0.2224], ["Ga", 0.0, 0.0, 0.2224], ["Ga", 0.1667, 0.3333, 0.2224], ["Ga", 0.3333, 0.6667, 0.2224], ["Ga", 0.3333, 0.1667, 0.2224], ["Ga", 0.5, 0.5, 0.2224], ["Ga", 0.6667, 0.8333, 0.2224], ["Ga", 0.5, 0.0, 0.2224], ["Ga", 0.6667, 0.3333, 0.2224], ["Ga", 0.8333, 0.6667, 0.2224], ["Ga", 0.8333, 0.1667, 0.2224], ["N", 0.1667, 0.6667, 0.2361], ["N", 0.3333, 1.0, 0.2361], ["N", 0.1667, 0.1667, 0.2361], ["N", 0.3333, 0.5, 0.2361], ["N", 0.5, 0.8333, 0.2361], ["N", 0.5, 0.3333, 0.2361], ["N", 0.6667, 0.6667, 0.2361], ["N", 0.8333, 1.0, 0.2361], ["N", 0.6667, 0.1667, 0.2361], ["N", 0.8333, 0.5, 0.2361], ["N", 0.0, 0.8333, 0.2361], ["N", 1.0, 0.3333, 0.2361], ["H", 0.3333, 1.0, 0.2579], ["H", 0.1667, 0.1667, 0.2579], ["H", 0.3333, 0.5, 0.2579], ["H", 0.5, 0.8333, 0.2579], ["H", 0.6667, 0.6667, 0.2579], ["H", 0.6667, 0.1667, 0.2579], ["H", 0.8333, 0.5, 0.2579], ["H", 0.0, 0.8333, 0.2579], ["H", 1.0, 0.3333, 0.2579], ["O", 0.2992, 0.9029, 0.6951], ["N", 0.3398, 0.6449, 0.6405], ["O", 0.4078, 0.4345, 0.7454], ["O", 0.1762, 0.6201, 0.6857], ["O", 0.4201, 0.3727, 0.902], ["N", 0.6217, 0.5142, 0.7925], ["Nb", 0.6529, 0.0248, 0.6665], ["Nb", 0.6564, 0.1342, 0.934], ["N", 0.7966, 0.0193, 0.6976], ["Nb", 0.2339, 0.9255, 0.7321], ["O", 0.5352, 0.6466, 0.8484], ["N", 0.1832, 0.9037, 0.9573], ["Nb", 0.3404, 0.936, 0.9326], ["O", 0.6293, 0.138, 0.7387], ["N", 0.4946, 0.9983, 0.9596], ["N", 0.7856, 0.1521, 0.6419], ["O", 0.1416, 0.6818, 0.8553], ["Nb", 0.7246, 0.7069, 0.9342], ["O", 0.6846, 0.8254, 0.7994], ["Nb", 0.4397, 0.2895, 0.8069], ["O", 0.4897, 0.8108, 0.683], ["O", 0.6018, 0.8451, 0.7427], ["O", 0.735, 0.958, 0.8519], ["Mg", 0.582, 0.527, 0.8791], ["O", 0.8129, 0.6353, 0.9615], ["Nb", 0.6136, 0.4775, 0.7441], ["O", 0.4258, 0.8004, 0.8677], ["O", 0.6831, 0.8034, 0.9615], ["O", 0.5496, 0.393, 0.7056], ["N", 0.8999, 0.0239, 0.7503], ["Mg", 0.5151, 0.1915, 0.7152], ["N", 0.9682, 0.0033, 0.8092], ["O", 0.465, 0.1056, 0.9117], ["O", 0.2066, 0.3548, 0.9586], ["O", 0.7893, 0.145, 0.9596], ["O", 0.8907, 0.8421, 0.917], ["N", 0.7512, 0.6819, 0.7424], ["O", 0.5182, 0.5155, 0.6413], ["O", 0.6797, 0.8517, 0.6423], ["O", 0.075, 0.9105, 0.7576], ["Nb", 0.0227, 0.377, 0.7922], ["Mg", 0.0653, 0.5341, 0.7204], ["O", 0.1555, 0.3119, 0.6402], ["O", 0.4143, 0.2439, 0.8447], ["O", 0.6405, 0.9883, 0.9075], ["Nb", 0.0817, 0.971, 0.9305], ["O", 0.9086, 0.6848, 0.7967], ["Mg", 0.2929, 0.6901, 0.8334], ["O", 0.1122, 0.2243, 0.714], ["N", 0.3748, 0.4265, 0.8058], ["O", 0.9747, 0.4541, 0.6404], ["O", 0.4844, 0.9655, 0.6416], ["O", 0.9119, 0.214, 0.8149], ["Nb", 0.8193, 0.4698, 0.9339], ["Nb", 0.7679, 0.8726, 0.7282], ["O", 0.3096, 0.118, 0.7224], ["Nb", 0.2964, 0.7827, 0.6658], ["Nb", 0.3045, 0.4791, 0.7725], ["O", 0.8904, 0.2798, 0.7556], ["Nb", 0.8451, 0.8493, 0.6626], ["O", 0.3381, 0.4856, 0.6886], ["O", 0.6703, 0.0597, 0.7886], ["O", 0.0106, 0.0158, 0.9624], ["N", 0.8174, 0.4911, 0.6874], ["O", 0.2754, 0.1434, 0.7904], ["O", 0.5008, 0.5034, 0.9589], ["Mg", 0.3549, 0.1725, 0.8861], ["O", 0.5373, 0.2837, 0.7594], ["Nb", 0.4965, 0.883, 0.7751], ["O", 0.6557, 0.6725, 0.6844], ["Nb", 0.0797, 0.0714, 0.7776], ["O", 0.1949, 0.1506, 0.9162], ["N", 0.4349, 0.6666, 0.7802], ["O", 0.1882, 0.8093, 0.6388], ["O", 0.7683, 0.3059, 0.9122], ["O", 0.182, 0.5036, 0.8115], ["Nb", 0.8275, 0.3483, 0.6673], ["O", 0.1431, 0.4903, 0.756], ["O", 0.0707, 0.7086, 0.7326], ["O", 0.9598, 0.4923, 0.96], ["O", 0.9852, 0.9802, 0.6398], ["O", 0.6772, 0.3691, 0.6409], ["Nb", 0.1376, 0.7253, 0.8922], ["N", 0.3645, 0.9159, 0.7548], ["Nb", 0.5944, 0.8467, 0.8794], ["Nb", 0.6914, 0.5241, 0.6666], ["O", 0.9645, 0.5979, 0.9079], ["O", 0.285, 0.7522, 0.9186], ["O", 0.6363, 0.2953, 0.8072], ["O", 0.6701, 0.3168, 0.9596], ["O", 0.9136, 0.8582, 0.6987], ["Nb", 0.7038, 0.2526, 0.7683], ["O", 0.6037, 0.704, 0.9024], ["O", 0.6991, 0.535, 0.915], ["O", 0.1196, 0.265, 0.7772], ["O", 0.413, 0.8485, 0.8097], ["N", 0.1864, 0.9147, 0.8992], ["Nb", 0.9368, 0.1801, 0.7219], ["O", 0.645, 0.1779, 0.6845], ["N", 0.8255, 0.6813, 0.6431], ["O", 0.9595, 0.3438, 0.6957], ["N", 0.7945, 0.4706, 0.7542], ["Mg", 0.3201, 0.3123, 0.7104], ["Nb", 0.5506, 0.6307, 0.8089], ["Nb", 0.7708, 0.5059, 0.814], ["O", 0.9077, 0.446, 0.8043], ["Nb", 0.4672, 0.6339, 0.6676], ["O", 0.3635, 0.2084, 0.9619], ["Nb", 0.802, 0.013, 0.8139], ["Nb", 0.35, 0.3398, 0.94], ["O", 0.7219, 0.5305, 0.8494], ["Nb", 0.9139, 0.6761, 0.7563], ["Mg", 0.1542, 0.4489, 0.6639]]}, "definitions": "The barrier for holes is the channel's valence edge less the insulator's, and that for electrons is the insulator's conduction edge less the channel's. By our own rule, the glass's valence edge passes over one filled level for every 20 anions, which in oxides usually puts it 0.2 to 0.7 eV under the highest, and with nitrogen can put it further. Its conduction edge passes over up to as many empty levels that are spread over fewer than ten atoms.", "run_times": ["r²SCAN and HSE06 on the channel's crystal (4 atoms): 11 s on 16 vCPUs (Intel Xeon).", "melt, quench and vibrations of the glass with PET-MAD, 6 runs (105 atoms): 1,789 to 2,000 s each on 4 vCPUs (AMD EPYC).", "r²SCAN relaxation of the glass in the DFT code, 6 runs (105 atoms): 423 to 779 s each on 16 vCPUs (AMD EPYC, Intel Xeon).", "levels of the glass in the DFT code, once with HSE06 and twice with dielectric-dependent PBE0, 6 runs (105 atoms): 432 to 532 s each on 16 vCPUs (AMD EPYC, Intel Xeon).", "melt and quench of the insulator on the channel with PET-MAD, 10 runs (281 atoms): 1,163 to 2,845 s each on 16 vCPUs (AMD EPYC).", "r²SCAN relaxation of the stack in the DFT code, 10 runs (371 atoms): 392 to 809 s each on 16 vCPUs (AMD EPYC, Intel Xeon)."]}